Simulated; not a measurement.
{"formula": "MoO2F2", "space_group": "Pmc2_1", "property": "Pockels effect", "method": {"name": "r²SCAN perturbation theory for χ⁽²⁾, the Raman tensors and the Born charges, and r²SCAN+rVV10 finite displacements for the vibrations at Γ, in a clamped cell at 0 K and at low optical frequency", "program": "The DFT code, with our own scripts for combining those by Veithen, Gonze and Ghosez's formula", "known_error": "In our tests on ten bulk crystals with gaps over 1.5 eV in r²SCAN, a main entry was typically 16% from the measured one and 0.6 to 1.3 times it, but three or four times off against films of AlN and GaN, and other entries were rougher."}, "notes": ["r is in Voigt's notation, with x, y and z along a, b and c. Symmetry gives the entries that aren't listed, and all change sign in the inverted crystal.", "Each largest value is over all polarisations of the light and directions of the field. The field's sense, which isn't given, is the one that makes r positive, and its parts' signs follow that.", "A field E changes the refractive index n by −n³rE/2.", "The remaining notes are on the crystal's structure and ground state.", "In a wide-gap oxide of Ti, V, Nb, Ta, Mo or W, the gap in r²SCAN+rVV10 is typically 0 to 15% below the measured edge of absorption, by our tests."], "caution": "The crystal's structure or ground state is in some doubt; see the notes after the results.", "structure": {"cell": {"a": 6.38, "b": 3.944, "c": 7.793}, "sites": [["Mo", "2a", 0, 0.0614, 0], ["O", "2a", 0, 0.0063, 0.219], ["O", "2a", 0, 0.4935, 0.9765], ["F", "4c", 0.278, 0.0289, 0.4558]], "relaxed_in": "r²SCAN+rVV10", "starting_structure": "a calculated one from the Alexandria database"}, "values": {"largest_r_pm_per_V": 16.4, "largest_n3r_pm_per_V": 81.4, "largest_n3r_over_the_permittivity_along_the_field_pm_per_V": 15.5, "of_the_largest_r": {"light_polarised": "along c", "field": "along c", "electrons_part_pm_per_V": 5.78, "ions_part_pm_per_V": 10.7, "clamped_permittivity_along_the_field": 5.31, "vibrations_that_give_most": [{"frequency_cm-1": 799, "part_pm_per_V": 5.13, "kinetic_energy": "87% on O and 13% on Mo"}, {"frequency_cm-1": 893, "part_pm_per_V": 2.35, "kinetic_energy": "91% on O"}, {"frequency_cm-1": 285, "part_pm_per_V": 1.45, "kinetic_energy": "52% on O, 26% on F and 22% on Mo"}]}, "of_the_largest_n3r_over_the_permittivity": {"light_polarised": "along c", "field": "at θ = 29° from z and φ = 180° from x", "refractive_index": 1.705, "r_pm_per_V": 14.4, "electrons_part_pm_per_V": 5.07, "ions_part_pm_per_V": 9.35, "clamped_permittivity_along_the_field": 4.62, "vibrations_that_give_most": [{"frequency_cm-1": 799, "part_pm_per_V": 4.5, "kinetic_energy": "87% on O and 13% on Mo"}, {"frequency_cm-1": 893, "part_pm_per_V": 2.06, "kinetic_energy": "91% on O"}]}, "r_pm_per_V": {"r33": 16.4, "r13": 1.74, "r23": -0.78, "r51": 0.58, "r42": -0.04}, "electrons_parts_pm_per_V": {"r33": 5.78, "r13": 0.62, "r23": -0.15, "r51": 0.41, "r42": -0.15}, "ions_parts_pm_per_V": {"r33": 10.7, "r13": 1.12, "r23": -0.63, "r51": 0.17, "r42": 0.11}, "refractive_indices_for_light_polarised": {"along a": 1.389, "along b": 1.681, "along c": 1.705}}, "ground_state": {"method": "r²SCAN+rVV10", "program": "dft", "energy_above_hull_meV_per_atom": 61, "magnetic_order": "none"}, "notes_on_the_results": {"notes": ["The electrons' response keeps r²SCAN's own gap, which is about 3.0 eV on its k-mesh, though a mesh can miss the band edges. The cell is clamped, as above its acoustic resonances, so the part that a piezoelectric strain adds is left out.", "The product n³r is largest for about the same light and field as r.", "The remaining notes are on the crystal's structure and ground state.", "The crystal lies 61 meV per atom above another structure of this formula, one from Alexandria in space group Cmcm."]}, "run_times": {"this_property": ["r²SCAN DFPT Raman tensors and χ⁽²⁾ with their ground state (10 atoms, 24 k-points, 160-point k-mesh for the density and further k-points of its own for the field's response): 2.7 min on 16 vCPUs (Intel Xeon).", "r²SCAN+rVV10 finite-difference Γ-point phonons with their ground state (10 atoms, 54 k-points): 50 s on 16 vCPUs (Intel Xeon).", "r²SCAN DFPT permittivity and Born charges with their ground state (10 atoms, 54 k-points, further k-points of its own for the field's response): 13 s on 16 vCPUs (AMD EPYC).", "Together these used 59 vCPU-minutes."]}}